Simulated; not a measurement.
{"formula": "YSc5Zn4", "space_group": "P4/mmm", "property": "magnetic ground state among collinear orders", "method": {"name": "r²SCAN", "program": "dft", "known_error": "On metals with no moment on V to Ni or in an f shell in our tests, it told rightly whether a magnet has a net moment or is an antiferromagnet in 4 of 7, gave moments to 7 of 18 that have no magnetic order, and made weak magnets' moments several times too large. Its competing phases and elements may have used any of our builds. Put on one zero, their energies agreed within 0.13 meV per atom in nine of ten, but about one magnetic run in fifty ended in another state."}, "values": {"magnetic_order": "none", "kind_of_order_is_decided_in_this_method": true, "net_moment_μB_per_formula_unit": 0.0}, "structure": {"cell": {"a": 3.334, "c": 18.553}, "sites": [["Y", "1a", 0, 0, 0], ["Sc", "1d", 0.5, 0.5, 0.5], ["Sc", "2h", 0.5, 0.5, 0.141], ["Sc", "2h", 0.5, 0.5, 0.3207], ["Zn", "2g", 0, 0, 0.2314], ["Zn", "2g", 0, 0, 0.4089]], "relaxed_in": "r²SCAN", "starting_structure": "a calculated one from the Alexandria database"}, "ground_state": {"method": "r²SCAN", "program": "dft", "energy_above_hull_meV_per_atom": 35}, "notes_on_the_results": {"notes": ["No lower state came from starting with parallel or opposed spins."]}}